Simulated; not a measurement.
{"formula": "Y2Fe3Ir", "space_group": "P6_3/mmc", "property": "Bader charges", "method": {"name": "r²SCAN, with Bader's analysis of the density", "program": "our DFT code", "known_error": "In our tests on over 100 crystals, our DFT code's and VASP's mean charges of an element differed by 0.01 e in the median, and by about 0.3 e at most, in perchlorates, where our DFT code's match a calculation with all the electrons."}, "notes": ["A Bader charge is not an oxidation state: in a salt it's usually smaller, and in an alloy it also counts how the atoms share the space.", "Our own script averages the atoms' charges, and gives any maximum of the density on a bond between two like atoms of a non-metal or metalloid to those atoms.", "Electrons between the atoms, as in an electride, count as an atom's unless the density has a maximum there.", "The values leave out spin–orbit coupling.", "The remaining notes are on the crystal's structure and ground state.", "r²SCAN puts the magnetic metals Cr, Fe and Co too low in energy beside many of their compounds, so one that has been made can seem unstable, most of all where that element is among its competing phases.", "r²SCAN can give a metal moments that are too large, or that the real one lacks, and can choose the wrong order."], "values": {"mean_charges_e": {"Y": 1.51, "Fe": -0.35, "Ir": -1.98}, "mean_basin_volumes_Å3": {"Y": 14.9, "Fe": 16.1, "Ir": 25.1}}, "structure": {"cell": {"a": 5.198, "c": 8.809}, "sites": [["Y", "4f", "1/3", "2/3", 0.0629], ["Fe", "6h", 0.834, 0.668, 0.25], ["Ir", "2a", 0, 0, 0]], "relaxed_in": "r²SCAN", "starting_structure": "a guess, made by putting other elements into a structure that a learned potential had relaxed, and scaling its cell"}, "ground_state": {"method": "r²SCAN", "program": "our DFT code", "energy_above_hull_meV_per_atom": 99, "magnetic_order": "ferromagnetic"}, "run_times": {"this_property": ["Our DFT code, r²SCAN single point with Bader charges (12 atoms, 600 k-points, spin-polarised): 51 s on 16 vCPUs (Intel Xeon)."]}}